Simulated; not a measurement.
{"material": "amorphous SiO₂/largely crystalline HfO₂ with an oxide layer of 75% Al and 25% Ti", "family": "dipole layers between amorphous silica and largely crystalline hafnia", "design": {"dopant": "Al", "codopant": "Ti", "share": 25}, "added_cations_1e14_per_cm2": {"Al": 5.44, "Ti": 1.81}, "method": "Learned potentials made this structure. NEP89 quenched the two films, and PET-MAD relaxed them, and then, with every mass set to 25 u, melted the middle of the stack at 5000 K, held it at 3200 K for 4.5 ps, cooled it to 1400 K in 9 ps and then to 100 K, and relaxed it. r²SCAN at 500 eV (PAW, Γ point, dipole correction) then relaxed it for up to 12 steps, towards 0.12 eV/Å. Atoms tagged 0 stayed where the potentials put them, and those tagged 2 moved as one body. The undoped stacks' and crystalline oxides' values were calculated beforehand in the DFT code, with the same PAW files. A threshold shift is the vacuum step of a blank, which is the same stack with a layer of HfO₂, less this stack's.", "check_against_measurements": "This method missed its check: for six elements, differences between mean shifts were 0.32 V off, where 0.25 was allowed and predicting no change gives 0.44. That supports a large change's direction, and not its size. The other quantities are unchecked. Measured with Al alone, in other stacks: +40 mV for each 10¹⁴/cm² (Suarez-Segovia et al., IEEE Electron Device Letters), and +0.12 V for 0.56 nm of its oxide (Zheng et al., IEEE Transactions on Electron Devices, 2022). Measured with Ti alone, in other stacks: about +0.25 V for 1 nm of its oxide (Maeng et al., Applied Physics Letters 96, 082905, 2010).", "limits": "There is no silicon channel, gate metal or fixed charge, and the layer was put at the interface by hand. The potentials have no explicit long-range electrostatics. PET-MAD's energies favour large dipoles more than r²SCAN's do, so it probably exaggerates differences between layers. The slab's free faces can set its gap. The melt's height is fixed by an assumed volume for each oxide, which the added thickness mostly repeats.", "note": "This is one small glass. Its step scatters from glass to glass by 0.6 to 1.2 V, depending on the layer, so only the mean of many is a prediction. A state's shares are as the DFT code divides it among the atoms, and another division would give other shares.", "zero_of_the_shifts": "The blank only adds HfO₂ to HfO₂, which should shift nothing, yet its vacuum step lies 0.26 ± 0.05 V from that of the stack with no layer, for an unknown cause. So the zero of these shifts is unsure by about that much, and those from the blank were mostly more negative than the measured ones.", "threshold_shift_of_all_cells_V": {"mean": 0.167, "standard_error": 0.069, "cells": 128, "mean_from_the_stack_with_no_layer": 0.431}, "r2SCAN": {"vacuum_step_hafnia_less_silica_eV": -1.439, "slab_gap_eV": 3.537, "highest_filled_state_shares": {"O": 0.96, "Si": 0.0, "Hf": 0.04, "Al": 0.0, "Ti": 0.0}, "lowest_empty_state_shares": {"O": 0.2, "Si": 0.0, "Hf": 0.04, "Al": 0.0, "Ti": 0.76}, "threshold_shift_V": 0.1, "largest_force_left_eV_per_angstrom": 0.114, "dopants": {"Al": {"effective_coordination_number": 3.89, "oxygen_bond_angstrom": 1.776, "share_of_its_oxygens_on_Si": 0.52, "share_of_its_oxygens_on_Hf": 0.57}, "Ti": {"effective_coordination_number": 4.65, "oxygen_bond_angstrom": 1.898, "share_of_its_oxygens_on_Si": 0.0, "share_of_its_oxygens_on_Hf": 1.0}}, "Si_O_Si_bridges": 41, "oxygens_on_one_Si": 14, "O_O_bonds": 0}, "structure_from_the_learned_potentials": {"cell_angstrom": [10.5, 10.5, 29.0], "elements": "O Si O O O O Si O O O Si O O O Si O O Si O Si O Si O O O Si O Si Si O Si Si O O O O Si O O O O O Si O O O O O Si Si Si Si O O O O O O O O Si O O Si Si Si O O Si O Si O Hf O O O Hf Hf Hf O O O Hf Hf O O O Hf Hf O O Hf O O O O Hf O O Hf Hf Hf O O O O O O Hf O Hf O O O O O Hf O Hf Hf O Hf O Hf O O O O O O Hf O Hf O O O O O Hf Hf O O O O Al O O O O Al Ti Ti O O Al Al O O Al O O Al O O O", "tags": "101011110110010110111010100010111101110000100001001010100100000101101100222222211122122112121111122112221122211121212121212121212211221212111211111111111111111111111", "positions_angstrom": [[3.28, 9.97, 11.658], [9.276, 6.598, 8.992], [3.197, 5.68, 11.537], [2.996, 5.014, 5.275], [7.716, 2.252, 13.636], [10.384, 9.232, 11.595], [2.025, 4.603, 11.849], [3.129, 7.232, 16.43], [1.563, 6.036, 7.006], [8.814, 6.242, 10.49], [9.96, 0.275, 11.522], [9.256, 2.443, 7.56], [2.486, 1.594, 9.0], [9.903, 0.733, 13.122], [8.118, 1.306, 7.449], [8.373, 0.307, 11.09], [5.603, 6.447, 12.567], [5.619, 5.34, 8.546], [4.595, 7.902, 10.692], [4.656, 6.38, 11.248], [9.546, 6.618, 13.032], [3.418, 9.474, 7.529], [1.199, 2.357, 15.348], [8.483, 7.932, 8.474], [6.925, 9.978, 13.859], [4.455, 5.193, 5.978], [5.246, 6.572, 5.616], [1.819, 4.564, 6.343], [4.362, 9.52, 10.534], [4.248, 5.209, 7.636], [2.882, 9.283, 13.09], [1.345, 2.41, 9.836], [4.961, 10.046, 15.811], [2.148, 3.263, 10.956], [0.328, 7.123, 8.939], [5.923, 3.974, 12.929], [5.767, 5.346, 13.769], [8.978, 0.69, 15.499], [0.644, 3.569, 8.847], [4.739, 2.2, 7.692], [10.146, 8.079, 6.565], [4.772, 8.794, 6.954], [9.483, 5.531, 11.764], [6.522, 4.073, 8.027], [7.016, 1.912, 6.415], [3.622, 9.763, 9.132], [6.17, 6.789, 8.074], [5.758, 10.414, 10.59], [5.922, 2.996, 6.936], [5.887, 7.631, 6.701], [7.031, 0.934, 10.411], [8.675, 8.676, 7.048], [4.377, 8.898, 13.64], [8.685, 10.321, 7.097], [0.308, 1.337, 10.57], [0.257, 4.085, 6.24], [2.465, 3.141, 6.864], [0.524, 5.168, 11.503], [2.119, 8.528, 7.382], [7.323, 1.287, 8.864], [10.026, 3.853, 7.693], [3.101, 0.407, 6.796], [5.366, 3.873, 5.676], [7.251, 3.206, 12.462], [0.922, 7.451, 7.445], [5.689, 9.233, 14.516], [6.847, 2.389, 11.124], [9.201, 5.213, 8.094], [1.275, 3.912, 14.79], [5.358, 5.41, 10.124], [3.167, 1.871, 7.544], [7.318, 8.254, 6.211], [9.657, 2.565, 22.195], [8.302, 9.569, 23.656], [3.052, 6.065, 23.665], [8.302, 6.064, 23.657], [9.67, 6.064, 22.188], [7.001, 4.312, 23.294], [9.67, 9.566, 22.187], [9.817, 6.043, 20.087], [5.421, 0.535, 18.493], [4.823, 6.02, 20.073], [1.755, 7.814, 23.295], [7.007, 7.815, 23.287], [9.59, 2.631, 20.118], [8.244, 0.829, 21.705], [5.852, 2.567, 23.723], [6.952, 6.628, 16.71], [8.726, 7.903, 19.374], [2.994, 4.307, 21.714], [2.058, 4.15, 13.405], [1.748, 0.817, 23.302], [0.006, 1.643, 17.491], [5.502, 7.759, 17.719], [10.372, 7.76, 18.023], [4.277, 9.543, 20.189], [0.541, 0.335, 15.071], [0.6, 2.565, 23.725], [5.523, 4.312, 21.91], [5.031, 4.304, 19.083], [1.687, 2.893, 17.529], [4.418, 6.065, 22.193], [0.274, 4.312, 21.912], [5.862, 6.07, 23.715], [9.604, 9.599, 20.074], [7.168, 5.497, 14.688], [3.006, 7.817, 21.711], [5.522, 0.819, 21.911], [4.406, 2.566, 22.202], [8.972, 6.669, 15.902], [3.307, 0.623, 19.251], [6.878, 3.281, 19.385], [5.863, 9.563, 23.717], [5.191, 5.156, 17.258], [5.533, 7.816, 21.899], [1.719, 1.937, 19.369], [7.001, 0.818, 23.294], [7.005, 8.944, 19.78], [4.417, 9.567, 22.195], [10.379, 0.895, 19.364], [3.044, 2.568, 23.683], [5.355, 7.995, 19.643], [8.245, 4.306, 21.706], [8.801, 4.373, 19.2], [0.611, 6.068, 23.719], [1.514, 9.935, 19.332], [3.051, 9.568, 23.667], [4.598, 2.365, 20.052], [0.274, 0.819, 21.912], [2.993, 0.829, 21.716], [8.262, 1.985, 16.882], [10.061, 8.896, 14.535], [1.749, 4.312, 23.301], [8.294, 2.567, 23.674], [0.432, 4.325, 18.507], [0.285, 7.816, 21.902], [2.998, 4.263, 18.727], [8.257, 7.817, 21.701], [6.635, 1.287, 19.829], [1.584, 5.253, 19.786], [7.591, 6.149, 18.675], [0.61, 9.562, 23.718], [10.287, 4.503, 14.701], [2.082, 7.002, 19.139], [3.681, 5.584, 16.185], [8.489, 4.348, 12.274], [3.334, 9.462, 17.78], [0.741, 9.561, 16.642], [3.414, 1.698, 17.344], [0.134, 8.2, 12.999], [9.639, 8.349, 16.406], [1.705, 8.546, 18.15], [1.879, 8.015, 13.025], [8.565, 3.884, 17.31], [4.311, 8.497, 16.641], [8.978, 5.618, 14.504], [4.491, 5.354, 14.689], [8.216, 0.974, 18.612], [8.236, 0.641, 13.887], [5.994, 7.855, 15.326], [6.378, 1.975, 16.405], [5.013, 1.023, 16.826], [8.072, 8.476, 17.335], [2.215, 4.479, 16.065], [2.15, 10.382, 14.044]]}, "structure_after_r2SCAN": {"cell_angstrom": [10.5, 10.5, 29.0], "elements": "O Si O O O O Si O O O Si O O O Si O O Si O Si O Si O O O Si O Si Si O Si Si O O O O Si O O O O O Si O O O O O Si Si Si Si O O O O O O O O Si O O Si Si Si O O Si O Si O Hf O O O Hf Hf Hf O O O Hf Hf O O O Hf Hf O O Hf O O O O Hf O O Hf Hf Hf O O O O O O Hf O Hf O O O O O Hf O Hf Hf O Hf O Hf O O O O O O Hf O Hf O O O O O Hf Hf O O O O Al O O O O Al Ti Ti O O Al Al O O Al O O Al O O O", "tags": "101011110110010110111010100010111101110000100001001010100100000101101100222222211122122112121111122112221122211121212121212121212211221212111211111111111111111111111", "positions_angstrom": [[3.322, 10.038, 11.6], [9.276, 6.598, 8.992], [3.255, 5.776, 11.492], [2.996, 5.014, 5.275], [7.891, 2.448, 13.763], [10.514, 9.317, 11.604], [2.08, 4.708, 11.782], [3.234, 7.42, 16.245], [1.563, 6.036, 7.006], [8.83, 6.306, 10.504], [10.005, 0.328, 11.503], [9.256, 2.443, 7.56], [2.486, 1.594, 9.0], [9.924, 0.843, 13.088], [8.118, 1.306, 7.449], [8.446, 0.256, 11.016], [5.674, 6.536, 12.535], [5.619, 5.34, 8.546], [4.681, 7.961, 10.662], [4.726, 6.447, 11.224], [9.641, 6.752, 13.023], [3.418, 9.474, 7.529], [1.222, 2.568, 15.304], [8.483, 7.932, 8.474], [6.966, 10.222, 13.888], [4.455, 5.193, 5.978], [5.246, 6.572, 5.616], [1.819, 4.564, 6.343], [4.415, 9.566, 10.508], [4.248, 5.209, 7.636], [2.955, 9.426, 13.059], [1.376, 2.451, 9.834], [4.958, 10.27, 15.846], [2.19, 3.346, 10.918], [0.328, 7.123, 8.939], [6.076, 4.072, 12.913], [5.893, 5.452, 13.736], [9.09, 0.828, 15.56], [0.644, 3.569, 8.847], [4.739, 2.2, 7.692], [10.146, 8.079, 6.565], [4.772, 8.794, 6.954], [9.563, 5.64, 11.767], [6.522, 4.073, 8.027], [7.016, 1.912, 6.415], [3.622, 9.763, 9.132], [6.17, 6.789, 8.074], [5.796, 10.47, 10.593], [5.922, 2.996, 6.936], [5.887, 7.631, 6.701], [7.1, 0.946, 10.426], [8.675, 8.676, 7.048], [4.454, 9.128, 13.626], [8.685, 10.321, 7.097], [0.341, 1.409, 10.581], [0.257, 4.085, 6.24], [2.465, 3.141, 6.864], [0.599, 5.311, 11.445], [2.119, 8.528, 7.382], [7.323, 1.287, 8.864], [10.026, 3.853, 7.693], [3.101, 0.407, 6.796], [5.366, 3.873, 5.676], [7.411, 3.292, 12.502], [0.922, 7.451, 7.445], [5.724, 9.483, 14.538], [7.02, 2.372, 11.221], [9.201, 5.213, 8.094], [1.338, 4.11, 14.74], [5.399, 5.427, 10.126], [3.167, 1.871, 7.544], [7.318, 8.254, 6.211], [9.618, 3.127, 22.187], [8.263, 10.131, 23.647], [3.013, 6.627, 23.657], [8.263, 6.626, 23.649], [9.631, 6.626, 22.18], [6.962, 4.874, 23.286], [9.631, 10.128, 22.178], [9.815, 6.509, 20.073], [5.408, 1.055, 18.511], [4.747, 6.572, 20.039], [1.716, 8.376, 23.287], [6.968, 8.377, 23.278], [9.565, 3.154, 20.116], [8.205, 1.391, 21.697], [5.813, 3.129, 23.715], [7.005, 6.891, 16.687], [8.643, 8.378, 19.361], [2.955, 4.869, 21.706], [2.097, 4.286, 13.346], [1.708, 1.379, 23.294], [-0.034, 2.094, 17.519], [5.57, 7.979, 17.684], [10.349, 8.266, 18.067], [4.275, 10.204, 20.231], [0.652, 0.558, 14.972], [0.561, 3.127, 23.716], [5.484, 4.875, 21.902], [4.967, 4.82, 19.11], [1.648, 3.294, 17.513], [4.379, 6.627, 22.184], [0.235, 4.874, 21.904], [5.823, 6.632, 23.707], [9.544, 10.108, 20.05], [7.281, 5.715, 14.646], [2.967, 8.379, 21.703], [5.483, 1.381, 21.902], [4.366, 3.128, 22.194], [9.044, 6.975, 15.92], [3.312, 1.214, 19.315], [6.837, 3.807, 19.408], [5.824, 10.126, 23.708], [5.236, 5.434, 17.23], [5.494, 8.379, 21.89], [1.676, 2.477, 19.4], [6.962, 1.38, 23.286], [6.867, 9.257, 19.657], [4.378, 10.129, 22.186], [10.333, 1.405, 19.391], [3.004, 3.13, 23.675], [5.094, 8.547, 19.494], [8.206, 4.868, 21.698], [8.787, 4.831, 19.093], [0.572, 6.631, 23.711], [1.529, 10.486, 19.255], [3.012, 10.13, 23.658], [4.541, 2.898, 20.047], [0.235, 1.381, 21.903], [2.954, 1.391, 21.708], [8.288, 2.316, 16.769], [10.178, 9.082, 14.522], [1.71, 4.874, 23.293], [8.255, 3.129, 23.666], [0.382, 4.78, 18.405], [0.245, 8.378, 21.894], [2.959, 4.726, 18.682], [8.218, 8.379, 21.693], [6.624, 1.846, 19.83], [1.497, 5.681, 19.752], [7.675, 6.547, 18.617], [0.571, 10.124, 23.71], [10.361, 4.735, 14.735], [2.012, 7.425, 19.156], [3.77, 5.784, 16.089], [8.633, 4.405, 12.244], [3.527, 9.5, 17.975], [0.934, 9.872, 16.582], [3.36, 1.988, 17.33], [0.246, 8.317, 13.017], [9.671, 8.69, 16.393], [1.687, 9.019, 18.197], [1.986, 8.135, 13.069], [8.465, 4.244, 17.221], [4.357, 8.666, 16.607], [9.079, 5.877, 14.56], [4.619, 5.404, 14.652], [8.168, 1.488, 18.599], [8.321, 0.798, 13.959], [6.05, 8.087, 15.296], [6.413, 2.162, 16.304], [4.999, 1.315, 16.804], [8.081, 8.844, 17.252], [2.285, 4.702, 15.988], [2.22, 10.591, 13.927]]}, "run_times": ["melt and quench of 2 cells with the learned potential PET-MAD, 64 runs (165 atoms): 2,324 to 6,083 s each on 4 vCPUs (AMD EPYC, Intel Xeon).", "r²SCAN relaxation, 128 runs (165 atoms): 109 to 715 s each on 16 vCPUs (AMD EPYC, Intel Xeon).", "HSE06 single point, 4 runs (165 atoms): 461 to 932 s each on 16 vCPUs (AMD EPYC, Intel Xeon)."]}